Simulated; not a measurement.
{"formula": "C24H24N2O8", "space_group": "P-1", "property": "spin–orbit splittings at the band edges", "method": {"name": "r²SCAN with spin–orbit coupling", "program": "dft", "known_error": "In our tests on 11 semiconductors with no atom heavier than tellurium, r²SCAN's split-off energies were typically 5% under the measured ones (in Carrier and Wei, arXiv:cond-mat/0403409), while its gaps are usually too narrow, and its spin splittings have had only one test against measurement (Sakano et al., arXiv:1205.3005)."}, "notes": ["The bands, and so the gap, were made self-consistent with spin–orbit coupling, with no atom moved.", "The crystal has an inversion, which with time reversal keeps every level twofold, so no band's spins are split.", "Coordinates of k are in the reciprocal axes of the conventional cell.", "The remaining notes are on the crystal's structure and ground state.", "In a crystal of molecules, the gap in r²SCAN+rVV10 was typically 35 to 45% narrower than by G₀W₀ in our tests."], "caution": "The crystal's structure or ground state is in some doubt; see the notes after the results.", "values": {"r²SCAN_gap_without_the_coupling_eV": 2.54, "r²SCAN_gap_with_the_coupling_eV": 2.54, "valence_top_at": "near k = (0.03, −0.49, 0.47)", "conduction_bottom_at": "zone-boundary point k = (0.5, 0.5, 0)", "valence_spin_splitting_meV": 0, "valence_spin_splitting_coefficient_α_eV_Å": 0, "conduction_spin_splitting_meV": 0, "conduction_spin_splitting_coefficient_α_eV_Å": 0}, "structure": {"cell": {"a": 6.838, "b": 7.301, "c": 11.604, "alpha": 92.21, "beta": 83.98, "gamma": 64.09}, "sites": [["C", "2i", 0.0077, 0.1276, 0.2461], ["C", "2i", 0.0558, 0.2233, 0.436], ["C", "2i", 0.0998, 0.6439, 0.3293], ["C", "2i", 0.125, 0.309, 0.6261], ["C", "2i", 0.1386, 0.1625, 0.3192], ["C", "2i", 0.1564, 0.7456, 0.52], ["C", "2i", 0.1907, 0.567, 0.2036], ["C", "2i", 0.202, 0.8478, 0.7117], ["C", "2i", 0.2317, 0.6724, 0.4006], ["C", "2i", 0.2844, 0.7836, 0.5958], ["C", "2i", 0.4039, 0.1011, 0.9921], ["C", "2i", 0.4807, 0.2334, 0.9218], ["H", "2i", 0.07, 0.0777, 0.1549], ["H", "2i", 0.1831, 0.4155, 0.8672], ["H", "2i", 0.2173, 0.5104, 0.9943], ["H", "2i", 0.3011, 0.8766, 0.77], ["H", "2i", 0.3018, 0.1445, 0.2882], ["H", "2i", 0.2824, 0.0744, 0.9489], ["H", "2i", 0.3224, 0.1852, 0.077], ["H", "2i", 0.3627, 0.5187, 0.8668], ["H", "2i", 0.3989, 0.6387, 0.3659], ["H", "2i", 0.3968, 0.7396, 0.0371], ["H", "2i", 0.4476, 0.7618, 0.5613], ["H", "2i", 0.4483, 0.8365, 0.1667], ["O", "2i", 0.0614, 0.6263, 0.1278], ["O", "2i", 0.1871, 0.2535, 0.5071], ["O", "2i", 0.2645, 0.3184, 0.6791], ["O", "2i", 0.392, 0.4507, 0.1823], ["N", "2i", 0.2969, 0.4354, 0.9118]], "relaxed_in": "r²SCAN+rVV10", "starting_structure": "a measured one from the Crystallography Open Database"}, "ground_state": {"method": "r²SCAN+rVV10", "program": "dft", "energy_above_hull_meV_per_atom": 171, "magnetic_order": "none"}, "notes_on_the_results": {"notes": ["Without the coupling, neither edge is a threefold level that lies clear of the other bands, so no split-off energy is given.", "The remaining notes are on the crystal's structure and ground state.", "The crystal's relaxation moved far from the starting structure.", "Its volume ends 9% smaller than in the measured structure from which it began. The calculation leaves out thermal and zero-point expansion."]}, "run_times": {"this_property": ["r²SCAN single point, 2 runs (58 atoms): 6 s (18 k-points) and 17 s (80 k-points) on 16 vCPUs (AMD EPYC).", "r²SCAN single point with band energies, 2 runs (58 atoms, 18 k-points): 12 s (bands at 44 k-points) and 20 s (bands at 89 k-points) on 16 vCPUs (AMD EPYC).", "r²SCAN+SOC single point with band energies (58 atoms, 18 k-points, with a search for the band edges over many further k-points): 22 s on 16 vCPUs (AMD EPYC).", "Together these used 21 vCPU-minutes."]}}